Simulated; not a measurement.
{"formula": "Nd2AuP3", "space_group": "Pnma", "property": "orbital make-up of the electronic states", "method": {"name": "r²SCAN, with Löwdin's projections of the states", "program": "our DFT code", "known_error": "In our tests on 61 crystals, our DFT code and VASP agreed within 0.05 eV on a centre and 1 point on a share nine times in ten, but another choice of orbitals often changes a share by 10 to 60% of itself, and typically moves a centre by 0.1 eV, or by 0.3 for an early metal's d and 0.7 for a metal's p."}, "notes": ["Our DFT code projects the states on free atoms' orbitals, made orthogonal by Löwdin's method, and our own script averages over energy, so counts and shares are approximate.", "A shell's centre is the mean energy of the middle 80% of its filled states, over all its element's atoms, and its marks are the means around their 10% and 90% points. Its count includes its share of the bonds, so a formally empty shell has one too.", "Energies are from the Fermi level, and states are counted down to −12 eV, or −17 for Nd 5d and P 3p. A shell may have gaps between its marks, so its centre is a mean and needn't be a level. Weight in a distant band can pull a mark far out, and the centre too.", "Densities of states are of both spins, and are converged to about 5%, except beside narrow peaks and in dips. Those at the Fermi level are averaged over about 0.1 eV, so beside a steep edge they take in its tail.", "The rest of the states lies in shells that aren't named, such as most elements' outer s, or in no orbital, as between the atoms. Most metals' empty p shells aren't projected on, so their neighbours' counts and shares take in part of that weight.", "The d shell of Nd is wide enough to take in part of the neighbours' states, so its weight in the filled states and at the Fermi level can be too high.", "These states are calculated without spin–orbit coupling, which would split Au 5d.", "The remaining notes are on the crystal's structure and ground state.", "A measured crystal that otherwise matches it is reported with a distortion to a lower symmetry, which the calculated one lacks.", "Nd is calculated as trivalent, with its 4f electrons held in the core, so their moment and levels are left out. Its PAW file is pslibrary's, regenerated with an added f projector that was set by agreement with VASP.", "The ground state's values with spin–orbit coupling are our DFT code's without it, plus the changes that VASP finds in r²SCAN, since our DFT code can't add it with our PAW files that hold 4f electrons in the core."], "structure": {"cell": {"a": 7.736, "b": 4.186, "c": 16.295}, "sites": [["Nd", "4c", 0.0938, 0.25, 0.2049], ["Nd", "4c", 0.234, 0.25, 0.4787], ["Au", "4c", 0.4988, 0.25, 0.8544], ["P", "4c", 0.0365, 0.25, 0.9052], ["P", "4c", 0.2024, 0.25, 0.7963], ["P", "4c", 0.3846, 0.25, 0.0903]], "relaxed_in": "r²SCAN", "starting_structure": "a measured one from the Crystallography Open Database"}, "values": {"filled_shells": {"Nd 5d": {"electrons_per_atom": 2.1, "centre_eV": -3.45, "lower_mark_eV": null, "upper_mark_eV": -1.0}, "Au 5d": {"electrons_per_atom": 9.5, "centre_eV": -5.39, "lower_mark_eV": -6.5, "upper_mark_eV": -3.1}, "P 3p": {"electrons_per_atom": 3.8, "centre_eV": -3.49, "lower_mark_eV": -6.6, "upper_mark_eV": -1.2}}, "states_at_the_fermi_level_per_eV_per_atom": 0.089, "mean_states_per_eV_per_atom_in_ranges_from_the_fermi_level": {"−1.5 to 0 eV": 0.31, "−0.3 to 0 eV": 0.11, "0 to 0.3 eV": 0.11, "0 to 1.5 eV": 0.31}, "shares_at_the_fermi_level_percent": {"P 3p": 51, "Nd 5d": 33, "Au 5d": 7, "the rest": 9}, "states_at_the_fermi_level_per_eV_per_atom_of_its_element": {"Nd 5d": 0.089, "Au 5d": 0.039, "P 3p": 0.09}}, "ground_state": {"method": "r²SCAN", "program": "our DFT code", "energy_above_hull_meV_per_atom": 54, "magnetic_order_without_4f_moments": "none"}, "notes_on_the_results": {"notes": ["Part of Nd 5d lies far down, among the s bands, which pull its lower mark down to −9.3 eV, so that isn't given as a value.", "Within 1.5 eV of the Fermi level the density of states, per eV and atom and averaged over about 0.1 eV, is highest (0.70) at the lower end of that range. Within 1.5 eV of the Fermi level it is lowest (0.089) at the Fermi level.", "The remaining notes are on the crystal's structure and ground state.", "The crystal's relaxation began in space group P2_1/c with 24 atoms in the primitive cell, and ended within 0.03 Å of the higher symmetry of space group Pnma."]}, "run_times": {"this_property": ["Our DFT code, r²SCAN single point with density of states (24 atoms, 135 k-points, 576-point k-mesh for the density of states): 93 s on 16 vCPUs (AMD EPYC)."]}}